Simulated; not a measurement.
{"step": "Al(acac)(CH3)* → Al(acac)* + CH3*", "abbreviations": {"acac": "acetylacetonate, C5H7O2"}, "face": "NiAl(110)", "about": "Part of a network of reactions for the thermal atomic layer deposition of NiAl on itself. The slab was cut from the crystal at rev-vdW-DF2's lattice (a = 2.881 Å), and is 6.2 Å thick, with its lowest 50% of atoms held and Al and Ni outermost. In rev-vdW-DF2 it had the lowest surface energy of 8 endings of 5 low-index faces that aren't polar, each in its smallest cell, at chemical potentials midway between those of the film's equilibria with its two neighbouring solids. In rev-vdW-DF2's tests of this slab with Cl, CO and an adatom, a finer k-mesh than the energies' moved an energy of adsorption by up to 0.02 eV (1.2%), a wider cell (where the site was the same) by 0.01 eV (1.1%), and more held layers by 0.04 eV (2.9%), where the percentages are of those energies' mean size.", "method": "Plane-wave PAW DFT in our DFT code. rev-vdW-DF2 made the structures and vibrations, from starts that learned potentials proposed, and r²SCAN+rVV10, optB88-vdW and RPBE are single points on those structures. optB88-vdW is close kin to rev-vdW-DF2, so their agreement shows little, and RPBE has no dispersion, so it binds large fragments too weakly. A star marks what is adsorbed. Each fragment is alone in its cell on a clean face, where a film that grows is crowded and rough. Energies are electronic, with no zero-point energy unless they say so. The slab is Al32Ni32, with its lowest 32 atoms held, in a cell of 0.94 nm² by 25 Å, with a dipole correction. Its k-mesh is 2×2 shifted for structures and 3×3 for energies, which are extrapolated from a Gaussian smearing of 0.2 eV. Each energy had a search for lower electronic states. rev-vdW-DF2's also tested for a magnet, and the other methods have spin only where it found one. Wavenumbers are with the slab held still, so by the reduced mass the stretch of a bond to one of its atoms is too low, by up to about half where that atom is much the lighter. Reactants and products are each at their lowest found, and apart, from runs that aren't among those timed here. Atoms count as bonded within 1.22 times the sum of their covalent radii plus 0.1 Å, and hollows of different stacking aren't told apart.", "search": "The learned potential PET-MAD began 18 scans and 40 guesses with the bonds half made, and refined the lowest, which it also tried at 24 other places. Another learned potential climbed from 32 copies of the lowest tops. DFT tried 3 of the lowest paths, and a lower one may exist. Moves between sites and conformers are taken to be faster than the step. One calculator jumped between all these structures, which is the likely cause of any warning on its trajectory's energy.", "known_errors": ["Against 15 barriers of small molecules on Ru, Rh, Ir and NiAl, derived from measurements (three are those of functionals that match molecular beams, one of them RPBE), the mean absolute error was 0.41 eV (46% of the mean size) in rev-vdW-DF2, 0.50 (55%) in r²SCAN+rVV10, 0.35 (39%) in optB88-vdW and 0.16 (18%) in RPBE. On average rev-vdW-DF2 put the 7 from the gas 0.56 eV (77%) too low, the 5 splittings on the surface 0.29 eV (31%) too low and the 3 recombinations 0.28 eV (22%) too high. In rev-vdW-DF2, 29 differences between them of over 0.2 eV (0.87 on average) were 58% off, and 86% had the right sign. So rev-vdW-DF2 missed our pass mark (0.2 eV and 25%, with differences under 50% off and 85% right in sign). RPBE met it. Trends between faces are barely tested. No measured case had a halogen, a precursor or a large ligand, or was on Mo or a silicide.", "In all 26 whole reactions that were checked against tabulated enthalpies (of metal halides, carbonyls and RuO₄), all four methods put the way from the gaseous precursor to the film too far uphill, by a mean 1.6 to 1.9 eV a molecule (47% to 57% of the mean size). Their spread doesn't show this error, and how it's shared among the steps is unknown.", "A random 162 steps were searched again on PET-MAD alone, about three times as hard and from another seed. In rev-vdW-DF2 its top was over 0.1 eV lower (about 14% of a typical barrier) in 24, and that much higher in 11. Only 10 of the lower ones were converged saddles that lead to the products, and those were at most 0.5 eV lower.", "As a test of the program alone, VASP made r²SCAN+rVV10 single points on the same structures for 1099 steps of smaller fragments without spin. Its barriers differed from our DFT code's by a mean 0.004 eV (0.6% of their mean size), and by at most 0.03."], "outcome": "The top is a saddle that was converged on DFT's forces, with a negative curvature along its mode. DFT relaxations from its two sides gave the structures before and after it. Those could stop at 0.05 eV/Å, so either may be a shelf and no true minimum.", "top_above_the_reactants_eV": {"rev-vdW-DF2": 0.88, "r²SCAN+rVV10": 0.87, "optB88-vdW": 0.93, "RPBE": 0.96, "range": "0.09 eV, 10% of their mean size (0.06 eV without RPBE)"}, "reaction_energy_eV": {"rev-vdW-DF2": 0.62, "r²SCAN+rVV10": 0.43, "optB88-vdW": 0.78, "RPBE": 0.53, "range": "0.35 eV, 59% of their mean size (0.35 eV without RPBE)", "signs": "agree"}, "rates": {"about": "By transition-state theory, at kT/h over the highest in free energy of the top and the two sides, with no tunnelling, diffusion or count of equivalent paths. Where two fragments meet, a constant is per site, and is to be multiplied by both coverages. The adsorbate's atoms vibrate harmonically on a rigid slab, with imaginary modes and those under 50 cm⁻¹ raised to that, which understates the entropy of what is loosely bound.", "°C": [200, 300, 400], "forward": {"rev-vdW-DF2_zero_point_change_to_the_top_eV": -0.02, "rev-vdW-DF2_prefactor_over_the_top_at_300_°C_per_s": "1.1e+12", "log10_rate_constant_per_s": {"rev-vdW-DF2": [2.9, 4.5, 5.7], "r²SCAN+rVV10": [3.0, 4.6, 5.7], "optB88-vdW": [2.4, 4.1, 5.3], "RPBE": [2.1, 3.8, 5.1], "range": [0.9, 0.8, 0.6], "range_without_RPBE": [0.6, 0.5, 0.4]}}, "backward": {"rev-vdW-DF2_zero_point_change_to_the_top_eV": 0.0, "rev-vdW-DF2_prefactor_over_the_top_at_300_°C_per_s": "3.5e+12", "log10_rate_constant_per_s": {"rev-vdW-DF2": [9.8, 10.3, 10.6], "r²SCAN+rVV10": [7.8, 8.7, 9.3], "optB88-vdW": [11.0, 11.3, 11.5], "RPBE": [7.9, 8.8, 9.3], "range": [3.2, 2.6, 2.2], "range_without_RPBE": [3.2, 2.6, 2.2]}}}, "in_rev-vdW-DF2": {"apart": {"Al(acac)(CH3)*": "Al to 1 Al and 1 Ni", "Al(acac)*": "Al to 2 Al and 2 Ni", "CH3*": "C to 1 Al and 2 Ni"}, "along_the_path": {"before": {"eV_against_the_top_on_the_structures_mesh": -0.86, "parting_Al1–C2_Å": 1.97, "bonded": "Al to 1 Al and 1 Ni"}, "top": {"eV_against_the_top_on_the_structures_mesh": 0.0, "parting_Al1–C2_Å": 3.01, "bonded": "Al to 2 Al and 2 Ni; C to 1 Al"}, "after": {"eV_against_the_top_on_the_structures_mesh": -0.09, "parting_Al1–C2_Å": 3.43, "bonded": "Al to 2 Al and 2 Ni; C to 1 Al and 1 Ni"}}, "at_the_top": {"bonds_to_the_slab_Å": {"Al1–Ni(s)": [2.37, 2.46], "Al1–Al(s)": [2.78, 2.83], "C2–Al(s)": [2.08]}, "own_bonds_Å": {"C6–C10": 1.49, "Al1–O11": 1.84, "C10–O11": 1.3, "C10–C12": 1.4, "C12–C14": 1.4, "C14–C15": 1.49, "Al1–O19": 1.84, "C14–O19": 1.31}, "bader_charge_e": 0.14, "bader_charges_e": {"Al1": 1.83, "C2": -0.65, "C6": 0.01, "C10": 0.72, "O11": -1.3, "C12": -0.05, "C14": 0.7, "C15": 0.01, "O19": -1.32}, "work_function_eV": {"clean": 4.89, "with_it": 3.59}, "d_band_centre_of_the_bonded_atoms_when_clean_eV": -1.53, "largest_move_of_a_slab_atom_Å": 0.25, "wavenumbers_cm-1": "26i 33 46 57 85 112 124 134 147 151 165 177 194 222 269 362 377 392 409 515 518 580 599 603 625 685 789 930 934 996 1005 1006 1011 1145 1164 1283 1329 1342 1343 1355 1383 1397 1409 1420 1424 1489 1521 2853 2859 2896 2918 2989 2994 2999 3052 3052 3115", "structure_Å": "Al1 0.00 0.00 1.84; C2 -2.67 1.34 2.19; H3 -2.40 0.50 2.86; H4 -2.32 2.28 2.64; H5 -3.78 1.36 2.18; C6 1.44 3.02 4.11; H7 1.61 3.63 3.20; H8 0.52 3.39 4.58; H9 2.30 3.15 4.78; C10 1.27 1.61 3.67; O11 0.14 1.35 3.08; C12 2.28 0.65 3.84; H13 3.20 0.95 4.34; C14 2.13 -0.69 3.46; C15 3.20 -1.70 3.71; H16 2.76 -2.65 4.03; H17 3.95 -1.35 4.42; H18 3.69 -1.89 2.73; O19 1.09 -1.13 2.82; Al(s) 1.51 -1.29 -0.11; Al(s) -2.01 1.19 0.23; Ni(s) -1.00 -1.16 -0.09; Ni(s) 0.57 1.08 -0.19"}}, "run_times": ["a search for a fragment's poses with the learned potential PET-MAD (83 atoms): 337 s on 16 vCPUs (AMD EPYC).", "a search for a step's saddles with the learned potential PET-MAD (83 atoms): 1,930 s on 16 vCPUs (AMD EPYC).", "rev-vdW-DF2 search for a saddle and its ends in our DFT code, with the learned potential PET-MAD choosing the steps, 2 runs (83 atoms): 562 to 798 s each on 16 vCPUs (AMD EPYC).", "rev-vdW-DF2 relaxation of a slab in our DFT code (64 atoms): 23 s on 16 vCPUs (AMD EPYC).", "rev-vdW-DF2 single point on a slab in our DFT code, with a search for lower electronic states, 3 runs (64 to 83 atoms): 12 to 267 s each on 16 vCPUs (AMD EPYC).", "r²SCAN+rVV10 single point on a slab in our DFT code, with a search for lower electronic states, 2 runs (64 to 83 atoms): 68 to 146 s each on 16 vCPUs (AMD EPYC).", "optB88-vdW single point on a slab in our DFT code, with a search for lower electronic states, 2 runs (64 to 83 atoms): 25 to 53 s each on 16 vCPUs (AMD EPYC).", "RPBE single point on a slab in our DFT code, with a search for lower electronic states, 2 runs (64 to 83 atoms): 17 to 38 s each on 16 vCPUs (AMD EPYC).", "searches for saddles and their ends with a learned potential, and not DFT (83 atoms): 16 s on one shared H100.", "rev-vdW-DF2 force constants of an adsorbate by finite differences in our DFT code, 4 runs (83 atoms): 341 to 467 s each on 16 vCPUs (AMD EPYC)."]}